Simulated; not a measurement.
{"formula": "Ba2NiRhSi2", "space_group": "P-4m2", "property": "one free layer's structure and bands, and the energy to peel it off the crystal", "method": {"name": "r²SCAN+rVV10", "program": "dft", "known_error": "Layers with moments or a Hubbard U are all but untested against measurement, and in our tests of r²SCAN+rVV10 on others its exfoliation energies lay within the wide scatter of measurements for three crystals and 35% under the one measurement for a fourth, and of gapless layers only graphene has been compared, whose work function it put 0.3 eV too low."}, "notes": ["The layer's values leave out spin–orbit coupling.", "The free layer keeps the order of spins that it has within the crystal, though the crystal as a whole is antiferromagnetic, and no other was tried.", "r²SCAN can give a metal moments that the real one lacks, so the layer's may be false, and so may the bands that it has with them.", "The layer was relaxed with about 14 Å of vacuum between its images, keeping its symmetry, and wasn't tested for distortions or unstable vibrations. Its cell is converged to about 0.3% by its stress, with any steps made between relaxations in fixed cells.", "The space group and the ground state are the bulk crystal's, as are the sizes of the errors in the later notes, though their warnings about the method hold for the layer too."], "caution": "Some of these results are doubtful; see the notes after them.", "values": {"exfoliation_energy_meV_per_Å2": 43.0, "exfoliation_energy_meV_per_atom": 114, "layer_band_gap_eV": 0.0, "layer_states_at_fermi_level_per_eV_per_atom": 0.98, "layer_work_function_eV": 2.57, "layer_magnetic_order": "ferromagnetic", "layer_net_moment_μB_per_formula_unit": 0.29, "layer_thickness_between_outermost_nuclei_Å": 5.78, "layer_strain_when_freed_percent": 0.2, "layer_spacing_in_the_crystal_Å": 10.14, "shortest_contact_between_layers_Å": 5.04}, "structure": {"free_layer": {"layer_group_in_its_standard_setting": "p-4m2", "cell": {"a": 3.996, "b": 3.996, "gamma": 90.0}, "columns": ["element", "x", "y", "height_Å", "moment_within_its_sphere_μB"], "atoms": [["Ba", 0.0, 0.5, -2.892, 0.0], ["Ba", 0.5, 0.0, 2.892, 0.0], ["Ni", 0.5, 0.5, 0.0, 0.21], ["Rh", 0.0, 0.0, 0.0, 0.09], ["Si", 0.5, 0.0, -1.223, 0.0], ["Si", 0.0, 0.5, 1.223, 0.0]], "relaxed_in": "r²SCAN+rVV10"}, "bulk_crystal": {"cell": {"a": 3.988, "c": 10.137}, "sites": [["Ba", "2g", 0, 0.5, 0.2937], ["Ni", "1a", 0, 0, 0], ["Rh", "1b", 0.5, 0.5, 0], ["Si", "2g", 0, 0.5, 0.8805]], "relaxed_in": "r²SCAN+rVV10", "starting_structure": "a calculated one from the Open Quantum Materials Database"}}, "ground_state": {"method": "r²SCAN+rVV10", "program": "dft", "energy_above_hull_meV_per_atom": 39, "magnetic_order": "antiferromagnetic", "kind_of_order_is_decided_in_this_method": false}, "notes_on_the_results": {"notes": ["Those differ slightly, which adds to the error of any difference between the runs, and can by itself fail a check.", "The shortest contact between the crystal's layers is Ba–Ba, which may be partly a chemical bond, unlike those in the van der Waals crystals of our tests.", "The remaining notes are on the crystal's structure and ground state.", "The magnetic order is undecided, since the lowest states are too close to rank with confidence. DFT often gives a metal weak moments that the real one lacks, so this one's may not be real."]}, "run_times": {"this_property": ["r²SCAN+rVV10 single point, 2 runs (12 atoms, 784 k-points, spin-polarised): 57 s to 7.8 min each on 16 vCPUs (AMD EPYC).", "r²SCAN+rVV10 single point, 2 runs (6 atoms, 196 k-points, spin-polarised, cell with vacuum): 2.3 to 3.0 min each on 4 vCPUs (AMD EPYC).", "r²SCAN+rVV10 relaxation in a fixed cell, 3 runs (6 atoms, 196 k-points, spin-polarised, cell with vacuum): from 75 s (3 steps) to 2.0 min (4 steps) on 16 vCPUs (AMD EPYC), summing to 4.9 min.", "r²SCAN+rVV10 single point with band energies (6 atoms, 196 k-points, bands at 96 k-points, spin-polarised, cell with vacuum): 60 s on 16 vCPUs (AMD EPYC).", "Together these used 4.3 vCPU-hours."]}}